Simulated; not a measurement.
{"formula": "KBi3O4Br2", "space_group": "Amm2", "property": "refractive index and optical absorption", "method": {"name": "r²SCAN by independent particles, moved to HSE06's gap, without excitons, local fields, phonons or spin–orbit coupling", "program": "dft", "known_error": "In our tests on 54 crystals with direct gaps over 1.2 eV, it missed the refractive index measured below the gap by 3% on average, while Abbe numbers were about a quarter too high, and absorption near the edge was often only half the measured."}, "notes": ["If p, d or f levels of Bi form a band edge, spin–orbit coupling mixes them, which can brighten a weak or forbidden transition, though not one that parity forbids, and can shrink the spread between polarisations.", "The onsets share the error of HSE06's gap. In our tests on 56 compounds of Tl, Pb or Bi, HSE06 without spin–orbit coupling missed the measured gap by 0.5 eV on average, and was usually too wide.", "Coordinates of k are in the reciprocal axes of the conventional cell.", "The remaining notes are on the crystal's structure and ground state.", "With spin–orbit coupling a gap in r²SCAN is usually too narrow, so it needn't be nearer the real one than the gap without."], "caution": "Some of these results are doubtful; see the notes after them.", "structure": {"cell": {"a": 5.625, "b": 5.616, "c": 13.19}, "sites": [["K", "2a", 0, 0, 0], ["Bi", "2a", 0, 0, 0.2909], ["Bi", "2b", 0.5, 0, 0.4564], ["Bi", "2b", 0.5, 0, 0.7899], ["O", "8f", 0.2616, 0.2381, 0.3709], ["Br", "2a", 0, 0, 0.6403], ["Br", "2b", 0.5, 0, 0.1285]], "relaxed_in": "r²SCAN", "starting_structure": "a calculated one, made by putting other elements into a structure from the Materials Project or the Crystallography Open Database and relaxing it with the learned potential PET-OMat"}, "values": {"refractive_index_at_long_wavelengths": 2.18, "electronic_permittivity": 4.77, "refractive_index_at_589_nm": 2.27, "refractive_index_at_589_nm_by_polarisation": {"along a": 2.32, "along b": 2.33, "along c": 2.16}, "birefringence_at_long_wavelengths": 0.142, "birefringence_at_589_nm": 0.163, "abbe_number": 19, "onset_of_direct_absorption_at_1_per_μm_eV": 3.8, "onset_above_band_gap_eV": 0.52, "onset_of_direct_absorption_at_10_per_μm_eV": 4.18, "direct_absorption_at_589_nm_per_μm": 0, "efficiency_of_an_ideal_solar_cell_0.5_μm_thick_by_direct_absorption_percent": 0.2}, "ground_state": {"method": "r²SCAN", "program": "dft", "energy_above_hull_meV_per_atom": 8, "magnetic_order": "none"}, "notes_on_the_results": {"notes": ["Every transition is moved up by 0.64 eV, which makes the least direct gap 3.68 eV, as in HSE06. The band gap in HSE06 is 3.28 eV, and without phonons nothing is absorbed between the two.", "The transition across r²SCAN's least direct gap, at the zone-boundary point k = (0, 0, 1), is forbidden or nearly so: its Kane energy 2|p|²/m is under 0.01 eV. The first transition at that point whose mean Kane energy is 1 eV or more lies 0.38 eV higher.", "Some polarisation reaches 1 per μm at 3.77 eV, and at 3.87 eV all of them do, a spread of 0.11 eV. By axis, it is first reached at 3.87 eV along a, 3.84 eV along b and 3.77 eV along c.", "Up to 11 eV, the mean ε₂, smoothed by 0.1 eV, has a peak of 7.7 at 6.1 eV.", "Spin–orbit coupling, which is left out, narrows the least direct gap by 0.39 eV, and may move the onsets by as much. A solar cell's efficiency could be far from this one.", "The remaining notes are on the crystal's structure and ground state.", "The crystal lies 8 meV per atom above another structure of this formula, one built by analogy with a form of LiBi₃O₄Br₂, in space group Cmcm.", "Without spin–orbit coupling, a wide gap in r²SCAN of an oxide of Bi is typically within about 10% of the measured edge of absorption."]}, "run_times": {"this_property": ["HSE06 single point with band energies (10 atoms, 48 k-points, bands at 1 k-point): 15 s on 16 vCPUs (AMD EPYC).", "r²SCAN single point with independent-particle optics (10 atoms, 96 k-points, 48-point k-mesh for the optics, 87 bands, k·p interpolation between the k-points): 27 s on 4 vCPUs (AMD EPYC).", "r²SCAN single point with independent-particle optics (10 atoms, 96 k-points, 1 k-point for the optics, 19 empty bands): 11 s on 4 vCPUs (AMD EPYC).", "Together these used 6.5 vCPU-minutes."]}}